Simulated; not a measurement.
{"formula": "BaLaAu4", "space_group": "I-4m2", "property": "optical response and colour of a metal", "method": {"name": "r²SCAN", "program": "dft", "known_error": "In our tests on 21 metals, its reflectance near 633 nm missed the measured one by 4 percentage points in the median, but by 19 to 28 in copper, TiN and AuAl₂, and in an earlier test by 38 in VN."}, "notes": ["The spectrum is that of independent particles, without local fields or spin–orbit coupling. The free electrons' damping isn't calculated, but taken as 0.1 eV. The transitions between bands are smeared by 0.1 eV, and their lifetimes, which would smooth peaks and dips, are left out.", "A reflectance is a flat surface's at normal incidence, and the colour is that of its mirror reflection in daylight. They and ε are means over polarisations. The film is free-standing and has that mean ε, and the sunlight is AM1.5G. The sphere is far smaller than the wavelength, and a value for a range is a mean over photon energy.", "r²SCAN puts the filled d bands of Au too high, so any transitions from them begin too low, in a true metal by some tenths of an eV. r²SCAN misplaces the f levels of La, so the transitions from or to them are unreliable.", "The lowest plasmon is taken as the first energy at which ε₁ rises through zero with an ε₂ under 2, or under 5 if that zero is sharp. The strongest peak of energy loss can lie far higher."], "structure": {"cell": {"a": 4.265, "c": 17.796}, "sites": [["Ba", "2a", 0, 0, 0], ["La", "2c", 0, 0.5, 0.25], ["Au", "4e", 0, 0, 0.4214], ["Au", "4f", 0, 0.5, 0.6739]], "relaxed_in": "r²SCAN", "starting_structure": "a calculated one from the Alexandria database"}, "values": {"unscreened_plasma_energy_of_free_electrons_eV": 3.41, "least_unscreened_plasma_energy_over_polarisations_eV": 3.2, "polarisation_of_plasmon_and_onset": "along c", "lowest_plasmon_eV": 7.95, "interband_onset_eV": null, "reflectance_percent": {"450 nm": 47, "550 nm": 50, "633 nm": 52, "650 nm": 51}, "permittivity_at_633_nm": {"ε1": -1.7, "ε2": 14}, "interband_ε2": {"0.5 eV": 58, "0.75 eV": 41, "1 eV": 22, "1.25 eV": 18, "1.5 eV": 16, "2 eV": 13, "3 eV": 6.1, "5 eV": 7.0}, "plasmonic_quality_−ε1/ε2_at_633_nm": 0.13, "colour_CIELAB": {"L*": 76, "a*": -2, "b*": 5, "C*": 5}, "sunlight_absorbed_by_an_opaque_piece_percent": 46, "daylight_through_a_10_nm_film_percent": 34, "width_of_hyperbolic_range_eV": 0.0, "absorption_of_a_small_sphere_in_water_um2_per_um3": {"400 to 700 nm": 26, "700 to 1350 nm": 7.9}, "mean_interband_ε2_from_800_to_2500_nm": 29}, "ground_state": {"method": "r²SCAN", "program": "dft", "energy_above_hull_meV_per_atom": 82, "magnetic_order": "none"}, "notes_on_the_results": {"notes": ["The free electrons' plasma energy is 3.41 eV (3.2 across c and 3.8 along c). The plasmon is given for light polarised along c, where the crystal conducts best. That polarisation's ε₁ first rises through zero at 0.37 eV, but with an ε₂ of 82 that is too damped to count as a plasmon. The lowest zero that is sharp, or has little loss, is the plasmon at 7.95 eV. By axis, the lowest plasmons are: none under 8 eV (a zero at 1.17 eV is too damped) across c and 7.95 eV (a zero at 0.37 eV is too damped) along c.", "Up to 8 eV, the mean ε₂ of the transitions between bands has a local peak of 8.1 at 4.2 eV. For light polarised along c, the ε₂ of the transitions between bands is already over 1 at 0.3 eV, the lowest energy that is looked at, so no onset is given. A clear window, in which it stays under 1 just above the plasmon, is looked for only where the plasmon lies under 5 eV.", "At 633 nm, by axis, ε is 2.3 + 14i across c and −9.9 + 13i along c. Depending on the polarisation, it reflects 45% across c and 66% along c, a contrast of 21 points.", "Between 0.5 and 5 eV, a small sphere of it in water absorbs with its most prominent peak at 2.83 eV, where its cross-section for each volume is 47 μm² per μm³ and ε is −2.3 + 5.4i for the polarisation that absorbs most. By 5 eV that cross-section has risen further, to 66. The sphere's plasmon needs ε₁ near −3.5 and a small ε₂.", "From 4.21 eV to 5.11 eV, ε₁ is negative for one polarisation and positive for another, and that is the widest of several such stretches. But to count as hyperbolic it has to be larger in size than ε₂ in both, and no such range is 0.05 eV wide. Within that stretch it comes nearest at 4.64 eV, where ε is 2.7 + 6.9i across c and −2.6 + 5.9i along c.", "The remaining notes are on the crystal's structure and ground state.", "The crystal lies 82 meV per atom above another structure of this formula, one built by analogy with a form of BaCaAu₄, in space group P6/mmm."]}, "run_times": {"this_property": ["r²SCAN single point with independent-particle optics (6 atoms, 400 k-points, 200-point k-mesh for the optics, 112 bands, k·p interpolation between the k-points): 98 s on 4 vCPUs (Intel Xeon)."]}}